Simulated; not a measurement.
{"formula": "NbFeGe", "space_group": "Pnma", "property": "plasma frequency and Fermi velocity", "method": {"name": "r²SCAN", "program": "The DFT code and BoltzTraP2 26.3.1", "known_error": "In our tests on 28 metals, its plasma frequencies missed the measured ones by 13% in the median and were mostly too high, most of all in the magnets Fe and FeSn, at 1.7 and 2.6 times the measured."}, "notes": ["BoltzTraP2 interpolated the bands from 2296 irreducible k-points. The sums over the Fermi surface are at 300 K, without spin–orbit coupling. The plasma frequency is Drude's, unscreened. All electrons are taken to have one mean free path λ, which isn't calculated. Correlations that make electrons heavier are left out.", "These are the figures of the magnetic order that is given, and can change much with that order.", "The remaining notes are on the crystal's structure and ground state.", "r²SCAN puts the magnetic metals Cr, Fe and Co too low in energy beside many of their compounds, so one that has been made can seem unstable, most of all where that element is among its competing phases.", "r²SCAN can give a metal moments that are too large, or that the real one lacks, and can choose the wrong order."], "values": {"plasma_frequency_eV": 2.25, "rms_fermi_velocity_1e5_m_per_s": 2.45, "resistivity_times_mean_free_path_1e-16_ohm_m2": 25.8, "lowest_plasma_frequency_eV": 2.13, "highest_plasma_frequency_eV": 2.36, "resistivity_times_mean_free_path_along_best_axis_1e-16_ohm_m2": 24.4, "resistivity_times_mean_free_path_along_worst_axis_1e-16_ohm_m2": 28.0}, "structure": {"cell": {"a": 6.439, "b": 3.583, "c": 7.673}, "sites": [["Nb", "4c", 0.0393, 0.25, 0.1642], ["Fe", "4c", 0.1325, 0.25, 0.5596], ["Ge", "4c", 0.2604, 0.25, 0.8637]], "relaxed_in": "r²SCAN", "starting_structure": "a calculated one from the Open Quantum Materials Database"}, "ground_state": {"method": "r²SCAN", "program": "dft", "energy_above_hull_meV_per_atom": 10, "magnetic_order": "antiferromagnetic"}, "notes_on_the_results": {"notes": ["The plasma frequency is 2.36 eV along a, 2.26 along c and 2.13 along b, with a root mean square of 2.25. On their own k-mesh, these sums have 0.48 states per eV and atom at the Fermi level.", "The resistivity times λ is 24.4 × 10⁻¹⁶ Ω m² along a, 25.2 along c and 28.0 along b, with a harmonic mean of 25.8.", "The remaining notes are on the crystal's structure and ground state.", "The crystal lies 10 meV per atom above another structure of this formula, one from our own calculations in space group P4/nmm."]}, "run_times": {"this_property": ["r²SCAN single point with band energies, 11 runs (12 atoms, 500 k-points, spin-polarised): from 32 s (bands at 124 k-points) to 70 s (bands at 574 k-points) on 16 vCPUs, summing to 8.4 min.", "BoltzTraP2, band interpolation and Boltzmann transport, 4 runs (12 atoms, 14 bands): from 4 s (124 irreducible k-points) to 25 s (2,296 irreducible k-points) on 4 vCPUs (AMD EPYC), summing to 41 s.", "Together these used 2.3 vCPU-hours."]}}